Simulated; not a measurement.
{"material": "Nb₃Pt on InP(001)", "family": "metallic compounds on III–V and II–VI semiconductors", "design": {"semiconductor": "InP", "face": "(001)", "contact": "Nb3Pt"}, "name": "Nb₃Pt on InP(001)", "semiconductor": "InP", "semiconductor_face": "(001)", "contact": "Nb3Pt", "contact_structure": "relaxed from COD 1538015", "contact_space_group": "Pm-3n", "spin": "none, so any magnetic order is left out", "terminating_element": null, "segregated_element": null, "method": "Periodic cells of alternating semiconductor and contact, each with two interfaces and its own orientation of the contact, which takes the strain. The learned potential PET-MAD chose each cell's endings and arrangement. Our DFT code then relaxed all but the semiconductor's middle in r²SCAN (PAW, 480 eV). A barrier joins r²SCAN's Fermi level to the bulk's HSE06 band edges through the electrostatic potential in that middle, with spin–orbit coupling in the valence edge. It and the interface energy are means of the cell's two interfaces. The interface energy is against the bulk semiconductor and the strained contact, whose strain energy is the learned potential's, at the chemical potentials given, which are in the middle of any range that is left free, and against the pure element for any added atoms. That with no reservoir has each cell at the potentials that favour it least, of those that the two crystals allow. A relaxation has settled once its forces are under 0.12 eV/Å and the next step promises under 0.03 eV, or once they are under 0.35 eV/Å and two steps have gained under 0.03 eV.", "check_against_measurements": {"summary": "This method failed its comparison with measurements on such contacts. Against 47 published barriers of cleanly laid contacts on III–V crystals, nearly all pure metals and two on an antimony-covered face, it was 0.30 eV off (root mean square), and 0.19 eV too low on average. The difference between two contacts on one crystal was 0.22 eV off, which is worse than the 0.17 eV of predicting none, though the difference between two semiconductors under one metal did beat that. These compounds, the ordered alloys and interface energies are unchecked. So these values are this method's, and aren't known to be a real contact's.", "properties": {}}, "notes": ["with one cell, the barrier is that of the arrangement found, and another search could give a different one", "every interface is clean and at 0 K; the search lets the outer 3 to 4 Å of each crystal mix, which for a reactive metal can take up most or all of the contact, as that may be only 11 Å thick", "the search is short and can miss the lowest arrangement, and the barriers have no image lowering or band bending", "the k-mesh is shifted to leave out the zone's centre, so states at a band's very edge aren't sampled; a negative barrier means that the Fermi level lies in the band, and its size is rough", "VASP supplied the band edges' small steps from the k-mesh to the true extrema, and the spin–orbit shift"], "caution": "Some of these results are doubtful; see the notes after them.", "electron_barrier_eV": 0.33, "hole_barrier_eV": 1.0, "hse06_band_gap_eV": 1.34, "interface_energy_J_per_m2": 0.14, "interface_energy_with_no_reservoir_J_per_m2": 0.82, "values_are": "means over the cells", "cells_without_a_result": 0, "barrier_standard_error_eV": 0.14, "barrier_standard_error_is": "from the 0.14 eV by which such a contact's cells usually scatter", "chemical_potentials_against_the_elements_eV": {"In": -0.38, "P": -0.38, "Nb": -0.3, "Pt": -0.91}, "cells": [{"contact_face": "(110)", "contact_strains_percent": [-1.1, -6.8], "area_angstrom2": 104.6, "formula": "In48Nb73P56Pt18", "electron_barrier_eV": 0.33, "hole_barrier_eV": 1.0, "interface_energy_J_per_m2": 0.14, "rough_electron_barriers_at_the_semiconductors_upper_and_lower_faces_from_the_field_in_its_middle_eV": [0.27, 0.4], "k_mesh": [4, 2, 1], "largest_force_eV_per_angstrom": 0.108, "relaxation_settled": true, "thickest_mixed_layer_angstrom": 1.3, "contact_atoms": 91, "contact_atoms_over_3.6_angstrom_from_the_semiconductors": 54, "structure_from_the_learned_potential": {"lattice_angstrom": [[8.349, 0.0, 0.0], [0.0, 12.523, 0.0], [-2.071, 4.386, 39.664]], "species": ["Pt", "Pt", "Pt", "Pt", "Pt", "Pt", "Nb", "Nb", "Nb", "Nb", "Nb", "Nb", "Nb", "Nb", "Nb", "Nb", "Nb", "Nb", "Nb", "Nb", "Nb", "Nb", "Nb", "Nb", "P", "P", "P", "P", "P", "P", "Nb", "P", "In", "In", "In", "In", "In", "In", "P", "P", "P", "P", "P", "P", "In", "In", "In", "In", "In", "In", "P", "P", "P", "P", "P", "P", "In", "In", "In", "In", "In", "In", "P", "P", "P", "P", "P", "P", "In", "In", "In", "In", "In", "In", "P", "P", "P", "P", "P", "P", "In", "In", "In", "In", "In", "In", "P", "P", "P", "P", "P", "P", "In", "In", "In", "In", "In", "In", "P", "P", "P", "P", "P", "P", "In", "In", "In", "In", "In", "In", "P", "P", "P", "P", "P", "P", "In", "In", "In", "In", "In", "In", "P", "P", "P", "P", "P", "P", "P", "Nb", "Nb", "Nb", "Nb", "Nb", "Nb", "Nb", "Nb", "Nb", "Nb", "Nb", "Nb", "Nb", "Nb", "Nb", "Nb", "Nb", "Nb", "Pt", "Pt", "Pt", "Pt", "Pt", "Pt", "Nb", "Nb", "Nb", "Nb", "Nb", "Nb", "Nb", "Nb", "Nb", "Nb", "Nb", "Nb", "Nb", "Nb", "Nb", "Nb", "Nb", "Nb", "Pt", "Pt", "Pt", "Pt", "Pt", "Pt", "Nb", "Nb", "Nb", "Nb", "Nb", "Nb", "Nb", "Nb", "Nb", "Nb", "Nb", "Nb", "Nb", "Nb", "Nb", "Nb", "Nb", "Nb"], "cartesian_positions_angstrom": [[1.738, 2.072, -16.058], [5.942, 2.107, -16.043], [4.529, 10.444, -16.027], [3.184, 6.273, -15.982], [0.394, 10.459, -15.975], [7.285, 6.259, -15.937], [3.789, 3.652, -15.188], [3.891, 0.546, -15.162], [1.094, 4.723, -15.151], [6.573, 11.968, -15.112], [1.016, 7.826, -15.075], [6.688, 8.884, -15.07], [3.869, 8.385, -14.257], [8.003, 2.092, -14.147], [6.623, 4.182, -14.119], [1.06, 0.016, -14.128], [2.468, 10.46, -13.996], [5.223, 6.283, -13.723], [2.403, 2.538, -13.13], [5.285, 1.601, -13.081], [2.521, 5.783, -13.063], [5.183, 10.899, -13.017], [8.078, 10.079, -12.962], [8.053, 6.657, -12.922], [4.453, 3.961, -12.798], [0.454, 4.152, -12.75], [3.251, 0.096, -12.731], [7.254, 0.015, -12.728], [1.694, 8.324, -12.717], [6.076, 8.458, -12.679], [3.818, 8.568, -11.458], [4.133, 6.173, -11.219], [1.31, 10.611, -10.541], [6.641, 6.102, -10.364], [5.972, 1.97, -10.356], [2.131, 2.175, -10.358], [6.454, 10.412, -10.313], [1.444, 6.223, -10.258], [2.208, 8.476, -9.108], [2.012, 12.549, -8.931], [6.263, 8.267, -8.898], [6.313, 4.045, -8.841], [6.274, 12.479, -8.778], [2.022, 4.195, -8.753], [4.116, 12.483, -7.41], [4.189, 4.205, -7.399], [4.185, 8.348, -7.416], [0.006, 12.544, -7.339], [-0.024, 4.136, -7.278], [0.048, 8.394, -7.471], [4.163, 2.079, -5.935], [4.175, 6.278, -5.913], [4.162, 10.417, -5.914], [-0.001, 2.064, -5.84], [0.014, 6.307, -5.933], [0.018, 10.424, -5.916], [6.262, 10.436, -4.428], [6.262, 2.087, -4.428], [6.262, 6.262, -4.428], [2.087, 10.436, -4.428], [2.087, 2.087, -4.428], [2.087, 6.262, -4.428], [6.262, 0.0, -2.952], [6.262, 4.174, -2.952], [6.262, 8.349, -2.952], [2.087, 0.0, -2.952], [2.087, 4.174, -2.952], [2.087, 8.349, -2.952], [0.0, 8.349, -1.476], [0.0, 12.524, -1.476], [0.0, 4.174, -1.476], [4.174, 8.349, -1.476], [4.174, 12.524, -1.476], [4.174, 4.174, -1.476], [0.0, 10.436, 0.0], [0.0, 2.087, 0.0], [0.0, 6.262, 0.0], [4.174, 10.436, 0.0], [4.174, 2.087, 0.0], [4.174, 6.262, 0.0], [2.087, 6.262, 1.476], [2.087, 10.436, 1.476], [2.087, 2.087, 1.476], [6.262, 6.262, 1.476], [6.262, 10.436, 1.476], [6.262, 2.087, 1.476], [2.087, 8.349, 2.952], [2.087, 0.0, 2.952], [2.087, 4.174, 2.952], [6.262, 8.349, 2.952], [6.262, 0.0, 2.952], [6.262, 4.174, 2.952], [4.174, 4.174, 4.428], [4.174, 8.349, 4.428], [4.174, 12.524, 4.428], [0.0, 4.174, 4.428], [0.0, 8.349, 4.428], [0.0, 0.0, 4.428], [4.148, 6.253, 5.865], [4.184, 10.437, 5.9], [4.155, 2.092, 5.946], [0.01, 6.251, 5.884], [0.026, 10.444, 5.875], [0.009, 2.094, 5.995], [6.225, 2.129, 7.452], [6.24, 6.234, 7.293], [6.303, 10.434, 7.327], [2.114, 2.154, 7.513], [2.089, 6.255, 7.36], [2.085, 10.406, 7.363], [6.285, 8.323, 8.729], [2.088, 8.326, 8.85], [6.112, 4.245, 8.92], [2.242, 12.473, 8.908], [6.237, 12.49, 8.898], [2.07, 4.286, 9.033], [0.061, 12.153, 10.151], [8.219, 4.896, 10.251], [4.228, 8.386, 10.286], [8.304, 7.848, 10.259], [4.269, 11.543, 10.31], [4.134, 5.251, 10.371], [8.32, 10.034, 11.664], [8.062, 0.439, 12.688], [5.348, 4.391, 12.701], [3.807, 0.248, 12.699], [1.066, 4.294, 12.739], [6.457, 8.405, 12.752], [2.581, 8.547, 12.777], [4.549, 10.181, 12.941], [4.489, 6.858, 12.952], [7.425, 6.01, 12.972], [1.744, 11.112, 13.069], [7.31, 2.834, 13.12], [1.839, 1.847, 13.138], [7.311, 10.656, 13.95], [0.371, 8.558, 14.012], [1.775, 6.466, 14.098], [3.184, 4.381, 14.141], [4.582, 2.314, 14.137], [5.948, 0.224, 14.136], [6.006, 4.952, 15.092], [0.449, 0.751, 15.095], [0.322, 3.844, 15.117], [3.129, 12.193, 15.101], [3.238, 9.12, 15.104], [5.877, 8.004, 15.115], [1.053, 10.62, 15.954], [8.053, 6.513, 15.986], [5.28, 10.67, 15.99], [3.834, 6.462, 16.014], [2.491, 2.316, 16.037], [6.634, 2.282, 16.043], [4.573, 3.884, 16.985], [7.36, 12.21, 16.965], [1.778, 8.056, 16.963], [4.546, 0.722, 17.002], [7.341, 9.098, 16.95], [1.758, 4.902, 16.992], [1.772, 0.204, 17.939], [4.562, 8.572, 17.94], [7.347, 4.394, 17.94], [3.159, 10.649, 17.938], [5.954, 6.481, 17.937], [0.385, 2.295, 17.95], [3.163, 2.814, 18.857], [5.94, 11.162, 18.846], [0.38, 6.992, 18.828], [5.954, 1.786, 18.861], [0.388, 10.146, 18.834], [3.179, 5.974, 18.845], [8.029, 0.21, 19.829], [2.475, 8.572, 19.826], [5.256, 4.386, 19.822], [3.86, 0.217, 19.843], [6.65, 8.573, 19.815], [1.082, 4.389, 19.833], [1.781, 1.788, 20.813], [4.57, 10.152, 20.813], [7.344, 5.967, 20.788], [1.766, 11.166, 20.827], [4.553, 6.99, 20.798], [7.33, 2.809, 20.816], [7.339, 10.659, 21.741], [1.775, 6.482, 21.689], [4.562, 2.296, 21.737], [0.381, 8.571, 21.689], [3.174, 4.393, 21.698], [5.949, 0.213, 21.74], [0.359, 0.74, 22.673], [3.172, 9.113, 22.687], [5.936, 4.899, 22.663], [3.189, 12.205, 22.699], [5.955, 8.054, 22.661], [0.385, 3.861, 22.683]]}, "structure_relaxed_in_r2scan": {"lattice_angstrom": [[8.349, 0.0, 0.0], [0.0, 12.523, 0.0], [-2.086, 4.386, 39.684]], "species": ["Pt", "Pt", "Pt", "Pt", "Pt", "Pt", "Nb", "Nb", "Nb", "Nb", "Nb", "Nb", "Nb", "Nb", "Nb", "Nb", "Nb", "Nb", "Nb", "Nb", "Nb", "Nb", "Nb", "Nb", "P", "P", "P", "P", "P", "P", "Nb", "P", "In", "In", "In", "In", "In", "In", "P", "P", "P", "P", "P", "P", "In", "In", "In", "In", "In", "In", "P", "P", "P", "P", "P", "P", "In", "In", "In", "In", "In", "In", "P", "P", "P", "P", "P", "P", "In", "In", "In", "In", "In", "In", "P", "P", "P", "P", "P", "P", "In", "In", "In", "In", "In", "In", "P", "P", "P", "P", "P", "P", "In", "In", "In", "In", "In", "In", "P", "P", "P", "P", "P", "P", "In", "In", "In", "In", "In", "In", "P", "P", "P", "P", "P", "P", "In", "In", "In", "In", "In", "In", "P", "P", "P", "P", "P", "P", "P", "Nb", "Nb", "Nb", "Nb", "Nb", "Nb", "Nb", "Nb", "Nb", "Nb", "Nb", "Nb", "Nb", "Nb", "Nb", "Nb", "Nb", "Nb", "Pt", "Pt", "Pt", "Pt", "Pt", "Pt", "Nb", "Nb", "Nb", "Nb", "Nb", "Nb", "Nb", "Nb", "Nb", "Nb", "Nb", "Nb", "Nb", "Nb", "Nb", "Nb", "Nb", "Nb", "Pt", "Pt", "Pt", "Pt", "Pt", "Pt", "Nb", "Nb", "Nb", "Nb", "Nb", "Nb", "Nb", "Nb", "Nb", "Nb", "Nb", "Nb", "Nb", "Nb", "Nb", "Nb", "Nb", "Nb"], "cartesian_positions_angstrom": [[1.743, 2.068, -16.047], [5.959, 2.127, -16.044], [4.533, 10.431, -16.041], [3.178, 6.266, -16.046], [0.389, 10.477, -15.981], [7.305, 6.242, -15.97], [3.814, 3.668, -15.173], [3.895, 0.543, -15.157], [1.098, 4.73, -15.154], [6.575, 11.981, -15.121], [1.036, 7.841, -15.064], [6.696, 8.872, -15.07], [3.861, 8.371, -14.286], [8.012, 2.084, -14.137], [6.638, 4.184, -14.087], [1.079, 0.011, -14.104], [2.491, 10.462, -13.968], [5.231, 6.282, -13.762], [2.418, 2.519, -13.134], [5.288, 1.599, -13.037], [2.536, 5.81, -13.086], [5.209, 10.902, -13.027], [8.094, 10.035, -12.976], [8.067, 6.642, -12.886], [4.468, 3.949, -12.805], [0.484, 4.152, -12.768], [3.272, 0.088, -12.739], [7.255, 0.005, -12.748], [1.718, 8.321, -12.702], [6.074, 8.449, -12.677], [3.845, 8.571, -11.469], [4.116, 6.141, -11.198], [1.237, 10.621, -10.531], [6.632, 6.094, -10.386], [5.928, 1.967, -10.291], [2.137, 2.19, -10.34], [6.296, 10.453, -10.338], [1.434, 6.26, -10.275], [2.178, 8.515, -9.108], [2.024, 12.539, -8.94], [6.23, 8.268, -8.937], [6.316, 4.062, -8.829], [6.286, 12.472, -8.756], [2.024, 4.232, -8.76], [4.123, 12.481, -7.407], [4.188, 4.207, -7.396], [4.169, 8.35, -7.431], [0.028, 12.543, -7.339], [-0.017, 4.135, -7.279], [0.022, 8.396, -7.492], [4.162, 2.08, -5.932], [4.171, 6.282, -5.911], [4.163, 10.416, -5.908], [0.003, 2.065, -5.838], [0.006, 6.313, -5.93], [0.013, 10.419, -5.914], [6.262, 10.436, -4.428], [6.262, 2.087, -4.428], [6.262, 6.262, -4.428], [2.087, 10.436, -4.428], [2.087, 2.087, -4.428], [2.087, 6.262, -4.428], [6.262, 0.0, -2.952], [6.262, 4.174, -2.952], [6.262, 8.349, -2.952], [2.087, 0.0, -2.952], [2.087, 4.174, -2.952], [2.087, 8.349, -2.952], [0.0, 8.349, -1.476], [0.0, 12.524, -1.476], [0.0, 4.174, -1.476], [4.174, 8.349, -1.476], [4.174, 12.524, -1.476], [4.174, 4.174, -1.476], [0.0, 10.436, 0.0], [0.0, 2.087, 0.0], [0.0, 6.262, 0.0], [4.174, 10.436, 0.0], [4.174, 2.087, 0.0], [4.174, 6.262, 0.0], [2.087, 6.262, 1.476], [2.087, 10.436, 1.476], [2.087, 2.087, 1.476], [6.262, 6.262, 1.476], [6.262, 10.436, 1.476], [6.262, 2.087, 1.476], [2.087, 8.349, 2.952], [2.087, 0.0, 2.952], [2.087, 4.174, 2.952], [6.262, 8.349, 2.952], [6.262, 0.0, 2.952], [6.262, 4.174, 2.952], [4.174, 4.174, 4.428], [4.174, 8.349, 4.428], [4.174, 12.524, 4.428], [0.0, 4.174, 4.428], [0.0, 8.349, 4.428], [0.0, 0.0, 4.428], [4.156, 6.254, 5.874], [4.183, 10.433, 5.91], [4.164, 2.097, 5.935], [0.01, 6.253, 5.888], [0.023, 10.443, 5.875], [0.009, 2.097, 5.992], [6.224, 2.129, 7.454], [6.248, 6.231, 7.318], [6.307, 10.436, 7.348], [2.124, 2.157, 7.495], [2.092, 6.26, 7.372], [2.077, 10.412, 7.375], [6.309, 8.323, 8.756], [2.077, 8.325, 8.867], [6.12, 4.232, 8.942], [2.255, 12.493, 8.892], [6.24, 12.5, 8.908], [2.095, 4.278, 9.036], [0.083, 12.191, 10.146], [8.236, 4.884, 10.248], [4.249, 8.422, 10.291], [8.308, 7.846, 10.331], [4.264, 11.541, 10.297], [4.139, 5.271, 10.372], [8.367, 10.082, 11.624], [8.076, 0.462, 12.693], [5.353, 4.382, 12.706], [3.804, 0.264, 12.675], [1.047, 4.27, 12.731], [6.41, 8.4, 12.744], [2.574, 8.557, 12.754], [4.533, 10.215, 12.918], [4.469, 6.811, 12.944], [7.419, 6.038, 12.943], [1.759, 11.123, 13.056], [7.29, 2.83, 13.136], [1.854, 1.844, 13.128], [7.308, 10.635, 13.879], [0.348, 8.539, 14.006], [1.761, 6.463, 14.067], [3.161, 4.374, 14.122], [4.567, 2.302, 14.106], [5.958, 0.23, 14.103], [5.986, 4.944, 15.083], [0.442, 0.755, 15.109], [0.323, 3.883, 15.117], [3.147, 12.198, 15.072], [3.226, 9.093, 15.086], [5.862, 8.022, 15.103], [1.058, 10.64, 15.954], [8.046, 6.522, 15.967], [5.272, 10.686, 15.987], [3.823, 6.441, 16.007], [2.475, 2.328, 16.026], [6.637, 2.275, 16.034], [4.572, 3.874, 16.983], [7.356, 12.211, 16.959], [1.776, 8.075, 16.968], [4.526, 0.724, 17.005], [7.34, 9.092, 16.933], [1.745, 4.902, 17.006], [1.768, 0.208, 17.918], [4.557, 8.576, 17.915], [7.339, 4.396, 17.918], [3.162, 10.652, 17.95], [5.938, 6.479, 17.938], [0.375, 2.3, 17.965], [3.152, 2.808, 18.858], [5.94, 11.157, 18.846], [0.371, 6.974, 18.825], [5.948, 1.794, 18.858], [0.391, 10.149, 18.832], [3.17, 5.996, 18.853], [8.031, 0.221, 19.815], [2.473, 8.579, 19.835], [5.253, 4.392, 19.814], [3.868, 0.216, 19.841], [6.64, 8.559, 19.797], [1.072, 4.374, 19.846], [1.789, 1.789, 20.836], [4.578, 10.156, 20.815], [7.345, 5.983, 20.806], [1.759, 11.166, 20.821], [4.543, 6.978, 20.817], [7.314, 2.806, 20.829], [7.343, 10.657, 21.697], [1.764, 6.476, 21.677], [4.549, 2.297, 21.709], [0.378, 8.564, 21.709], [3.176, 4.406, 21.727], [5.948, 0.214, 21.768], [0.333, 0.735, 22.678], [3.156, 9.097, 22.686], [5.925, 4.882, 22.659], [3.203, 12.2, 22.707], [5.965, 8.074, 22.651], [0.393, 3.868, 22.69]]}}], "notes_on_the_results": {"notes": ["in cell 1 the two interfaces together are rich in the semiconductor's anions, as the search could choose among a face's endings and add atoms; a real contact with fewer to draw on could have another barrier", "the search could add or remove atoms at the chemical potentials given, as if from a reservoir, and the interface energy includes what that gained; had the two crystals been their only source, with pure elements left over, the same cells would give 0.82 J/m², or less if those elements reacted in turn"]}, "run_times": ["structure search with the learned potential PET-MAD (195 atoms): 766 s on 16 vCPUs (Intel Xeon).", "r²SCAN relaxation in our DFT code (195 atoms): 248 s on 16 vCPUs (AMD EPYC).", "r²SCAN single point in our DFT code (195 atoms): 534 s on 60 vCPUs (Intel Xeon)."]}